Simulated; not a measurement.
{"formula": "RhGeRuO6", "space_group": "P4_2nm", "property": "magnetic ground state among collinear orders", "method": {"name": "r²SCAN", "program": "dft", "known_error": "On oxides and halides that come out as metals without a U in our tests, it told rightly whether a magnet has a net moment or is an antiferromagnet in 25 of 44, and gave moments to 32 of 38 that have no magnetic order. Its competing phases and elements may have used any of our builds. Put on one zero, their energies agreed within 0.13 meV per atom in nine of ten, but about one magnetic run in fifty ended in another state."}, "notes": ["The moments are spins alone, and a site's is that within a sphere whose radius is about 0.4 of its atom's shortest bond. That holds only a third to three quarters of a 4d or 5d ion's spin.", "The polarisation is averaged over about 0.1 eV.", "Without a U, r²SCAN can turn an insulating oxide or halide with moments into a metal.", "r²SCAN can give a metal moments that are too large, or that the real one lacks, and can choose the wrong order."], "caution": "Some of these results are doubtful; see the notes after them.", "values": {"magnetic_order": "ferromagnetic", "kind_of_order_is_decided_in_this_method": true, "net_moment_μB_per_formula_unit": 1.0, "magnetisation_T": 0.13, "site_moments_μB": {"Rh": -0.21, "Ru": 0.79}, "spin_polarisation_at_fermi_level_percent": 99, "whole_band_gap_of_the_insulating_spin_eV": 0.46, "list_of_orders": [{"order": "parallel spins", "energy_meV_per_magnetic_atom": 0}, {"order": "spins opposed in all of the Ru–Ru pairs at 4.47 Å and half at 5.54 Å (0.6 μB on Ru)", "energy_meV_per_magnetic_atom": 30}, {"order": "spins opposed in half of the Ru–Ru pairs at 4.47 Å and half at 5.54 Å (0.6 μB on Ru)", "energy_meV_per_magnetic_atom": 34}, {"order": "spins opposed in none of the Ru–Ru pairs at 4.47 Å and all at 5.54 Å", "energy_meV_per_magnetic_atom": 35}]}, "structure": {"cell": {"a": 4.465, "c": 9.11}, "sites": [["Rh", "2a", 0, 0, 0], ["Ge", "2a", 0, 0, 0.3324], ["Ru", "2a", 0, 0, 0.6634], ["O", "4c", 0.1899, 0.1899, 0.495], ["O", "4c", 0.1938, 0.1938, 0.1719], ["O", "4c", 0.2003, 0.2003, 0.8313]], "relaxed_in": "r²SCAN", "starting_structure": "a calculated one from the Alexandria database"}, "ground_state": {"method": "r²SCAN", "program": "dft", "energy_above_hull_meV_per_atom": 47}, "notes_on_the_results": {"notes": ["By their coarse meshes of k-points, the list's energies can be several meV off.", "This is the lowest state found from 13 collinear starts. The list's distances and energies, per Ru, are from rougher runs with fewer k-points, on the structure relaxed from parallel spins. An order that turns over less often, as with two layers up and two down, or unevenly, as with one spin in four, lies closer to parallel spins, at +27 meV per Ru with the full k-points, but isn't counted as the best other state. At least one more order whose period is longer than the shortest in its direction lies closer too, and isn't counted either. The list leaves out further states, from +55 up.", "It is a half-metal, with its gap in the minority spin.", "The ground state leaves out spin–orbit coupling, which is strong on Ru, and can change or remove the moments, and with them the order and any gap."]}}